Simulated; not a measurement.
{"reaction": "V(iBu)4 → V(iBu)3 + iBu", "what": "Loss of iBu from tetraisobutylvanadium as a radical, in the gas", "ligands": {"iBu": "isobutyl"}, "about": "Each species is calculated as one uncharged molecule in vacuum, in its lowest form found, whatever its form in a real solid, liquid or vapour. Molecules are chosen to fill series, and some have never been made.", "series": ["Loss of iBu from M(iBu)4 as a radical, in the gas", "Loss of X from VX4 as a radical, in the gas"], "method": {"program": "The DFT code, in Gaussian basis sets, with all electrons and scalar relativity (X2C).", "structures": "Shapes, conformers and spins were searched with the learned potential OrbMol-v2. The lowest few of each spin were then relaxed in PBE0-D3(BJ), which also gave the harmonic vibrations. That used x2c-TZVPPall on C and H, and the energies' basis on other atoms.", "energies": "Single points on those structures, each with a search for lower electronic states, in x2c-TZVPPall (quadruple zeta from K on) with added diffuse functions, and with no counterpoise correction. Open shells are unrestricted, and so is a singlet where that lowers it. Each species has the spin that is lowest in ωB97M-V, which is the main method. ωB97M(2) is a double hybrid. Its second-order term can fail badly for a partly filled d shell, above all in the first row.", "thermal_terms": "An ideal gas at 1 bar, of rigid rotors with PBE0-D3(BJ)'s unscaled harmonic vibrations. The entropy of modes under about 100 cm⁻¹ is damped by Grimme's formula. Only one conformer counts, so entropies and free energies of floppy molecules are rough. All the methods share these terms, and the spin–orbit shift.", "charges_and_bond_orders": "Intrinsic charges and spin populations come from the DFT code's own form of intrinsic atomic orbitals, and bond orders are Wiberg–Mayer indices in similar orbitals.", "spin_orbit_coupling": "Only degenerate radicals' first-order lowering is counted, from their PBE0 orbitals, or for a free atom from the DFT code's built-in PBE atom."}, "check_against_measurements": "On 30 measured transition metals' bond enthalpies (nearly all to F, Cl or methyl, and none of them to Zr or Hf), ωB97M-V is off by a mean of 18 kJ/mol (4.8%), and passes the marks that were set beforehand. Its changes between like molecules are 23% off, and 47 of the 49 clear ones have the right sign. The other methods' mean errors are PBE0-D3(BJ) 3.7%, r²SCAN-D4 6.2%, ωB97M(2) 5.3%, CCSD(T) 3.8% on 25. CCSD(T)'s leaves out 1 case with a free Cu atom or opposed spins, withheld by a rule made after this check showed that such values can be far off.", "check_of_the_search": "Of 139 random reactions that were searched again, with 2.5 times the effort and other random starts, 0 of 263 species and 2 of 32 saddles came out over 4 kJ/mol lower. The largest fall in a barrier was 41 kJ/mol (13%). The reaction enthalpies moved by a mean of 0.1 kJ/mol (0.04%). That leaves out 1 whose repeat hadn't ended.", "products_less_reactants": {"enthalpy_at_298_K_kJ_per_mol": {"ωB97M-V": 180.9, "PBE0-D3(BJ)": 177.9, "r²SCAN-D4": 181.5, "ωB97M(2)": 196.0}, "agreement": "The 4 values agree on its sign. They span 18 kJ/mol, or 10% of ωB97M-V's.", "its_parts_kJ_per_mol": {"ωB97M-V electronic energy": 192.3, "spin–orbit shift": 0.0, "PBE0-D3(BJ) zero-point energy": -11.8, "heating to 298 K": 0.4}, "PBE0-D3(BJ)_entropy_at_298_K_J_per_mol_K": 195, "ωB97M-V_Gibbs_energy_at_1_bar_kJ_per_mol": {"298 K": 123, "500 K": 81, "700 K": 39}, "D3(BJ)_dispersion's_part_of_PBE0's_value_kJ_per_mol": 22.6}, "the_broken_bond_in_PBE0-D3(BJ)": {"ligand": "iBu", "distances_Å": {"V–C": 2.023}, "bond_order": 0.86, "relaxed_force_constant_N_per_m": 182, "ligand's_intrinsic_charge_e": -0.33, "ligand's_Bader_charge_e": -0.43, "electronic_energy_to_part_the_unrelaxed_fragments_kJ_per_mol": 265, "their_relaxation_afterwards_kJ_per_mol": {"the rest": -41, "the ligand": -34}}, "ceilings_on_the_rate": {"method": "A rough ceiling, as no path was searched: the equilibrium constant, times the rate at which the two products would rejoin if every collision of hard spheres 5 Å across did so, and at most kT/h. A barrier to rejoining, a change of spin or the need to line up makes the real rate lower, perhaps by powers of ten. It's the forward rate alone, in the high-pressure limit, so a small molecule at a reactor's pressure can be far slower, and a surface far faster. The rates aren't checked against measurements, and an error of 10 kJ/mol changes one 8-fold at 300 °C. The methods share their entropies, whose error can be tenfold too, and isn't in the spread.", "200 °C": {"log10_of_the_rate_per_s": {"ωB97M-V": 0.2, "PBE0-D3(BJ)": 0.6, "r²SCAN-D4": 0.2, "ωB97M(2)": -1.4}, "spread_across_methods_in_powers_of_ten": 2.0, "in_ωB97M-V": {"set_by": "the products' parting", "ΔH_kJ_per_mol": 180, "log10_of_the_prefactor_of_exp(−ΔH/RT)_per_s": 20.0}}, "300 °C": {"log10_of_the_rate_per_s": {"ωB97M-V": 3.8, "PBE0-D3(BJ)": 4.0, "r²SCAN-D4": 3.7, "ωB97M(2)": 2.4}, "spread_across_methods_in_powers_of_ten": 1.7, "in_ωB97M-V": {"set_by": "the products' parting", "ΔH_kJ_per_mol": 178, "log10_of_the_prefactor_of_exp(−ΔH/RT)_per_s": 20.0}}, "400 °C": {"log10_of_the_rate_per_s": {"ωB97M-V": 6.2, "PBE0-D3(BJ)": 6.5, "r²SCAN-D4": 6.2, "ωB97M(2)": 5.1}, "spread_across_methods_in_powers_of_ten": 1.4, "in_ωB97M-V": {"set_by": "the products' parting", "ΔH_kJ_per_mol": 177, "log10_of_the_prefactor_of_exp(−ΔH/RT)_per_s": 20.0}}}, "species": [{"species": "V(iBu)4", "name": "tetraisobutylvanadium", "formula": "C16H36V", "spin": "doublet", "⟨S²⟩_in_ωB97M-V": 0.769, "starts_relaxed": {"by the learned potential": 52, "by DFT, until clearly higher": 2}, "in_PBE0-D3(BJ)": {"bonds_to_the_centre": [{"ligand": "iBu", "count": 3, "distances_Å": {"V–C": 2.011}, "bond_order": 0.86, "relaxed_force_constant_N_per_m": 187, "ligand's_intrinsic_charge_e": -0.31}, {"ligand": "iBu", "count": 1, "distances_Å": {"V–C": 2.023}, "bond_order": 0.86, "relaxed_force_constant_N_per_m": 182, "ligand's_intrinsic_charge_e": -0.33}], "angles_degrees": {"C–V–C": [102, 106, 107, 109, 115, 117]}, "centre's_charge_e": {"intrinsic": 1.28, "Bader": 1.7}, "centre's_intrinsic_spin_population": 1.18, "dipole_moment_D": 0.18, "highest_filled_level_eV": -6.08, "orbital_gap_eV": 4.28, "zero_point_energy_kJ_per_mol": 1260.4, "entropy_at_298_K_J_per_mol_K": 722, "strongest_harmonic_infrared_bands_[cm⁻¹,km/mol]": [[1498, 75], [3033, 264], [3105, 107], [3112, 290], [3118, 133]], "atoms_Å": "V 0.000 0.000 0.000; C 1.552 2.294 2.177; C 0.435 1.424 2.733; C -0.270 2.138 3.881; C -0.552 1.003 1.653; H 2.259 2.577 2.961; H 2.113 1.785 1.390; H 1.146 3.216 1.750; H 0.891 0.515 3.141; H -0.738 3.061 3.527; H 0.432 2.402 4.678; H -1.054 1.513 4.313; H -1.006 1.890 1.173; H -1.381 0.423 2.084; C -3.045 -1.444 -2.889; C -1.652 -1.064 -2.401; C -0.704 -2.248 -2.534; C -1.692 -0.526 -0.975; H -3.731 -0.597 -2.823; H -3.026 -1.785 -3.928; H -3.456 -2.253 -2.278; H -1.281 -0.263 -3.052; H -0.996 -3.053 -1.853; H 0.327 -1.974 -2.299; H -0.713 -2.651 -3.549; H -2.079 -1.303 -0.294; H -2.383 0.325 -0.901; C -0.638 -3.066 1.678; C 0.686 -2.367 1.945; C 1.765 -3.391 2.287; C 1.118 -1.482 0.784; H -1.457 -2.353 1.561; H -0.583 -3.663 0.763; H -0.900 -3.739 2.498; H 0.552 -1.724 2.823; H 1.483 -3.992 3.155; H 2.717 -2.903 2.506; H 1.926 -4.071 1.445; H 2.079 -0.996 1.006; H 1.281 -2.092 -0.124; C 1.924 3.143 -2.468; C 0.837 2.531 -1.590; C -0.532 2.740 -2.221; C 1.112 1.058 -1.314; H 1.952 2.646 -3.442; H 1.747 4.208 -2.639; H 2.909 3.033 -2.010; H 0.850 3.066 -0.633; H -1.336 2.377 -1.577; H -0.717 3.797 -2.424; H -0.603 2.202 -3.171; H 1.073 0.480 -2.252; H 2.128 0.918 -0.915"}}, {"species": "V(iBu)3", "name": "triisobutylvanadium", "formula": "C12H27V", "spin": "triplet", "⟨S²⟩_in_ωB97M-V": 2.037, "spins_tried": ["singlet", "triplet"], "electronic_energies_of_other_low_spins_over_this_one_kJ_per_mol": {"broken-symmetry singlet (a mixture of spins, with ⟨S²⟩ = 0.93 in ωB97M-V)": {"ωB97M-V": 65.0, "PBE0-D3(BJ)": 65.9, "r²SCAN-D4": 66.5, "ωB97M(2)": 71.2}}, "starts_relaxed": {"by the learned potential": 62, "by DFT, until clearly higher": 4}, "in_PBE0-D3(BJ)": {"bonds_to_the_centre": [{"ligand": "iBu", "count": 1, "distances_Å": {"V–C": 2.065}, "bond_order": 0.8, "relaxed_force_constant_N_per_m": 171, "ligand's_intrinsic_charge_e": -0.42}, {"ligand": "iBu", "count": 2, "distances_Å": {"V–C": 2.034}, "bond_order": 0.77, "relaxed_force_constant_N_per_m": 200, "ligand's_intrinsic_charge_e": -0.35}], "angles_degrees": {"C–V–C": [117, 119, 123]}, "centre's_charge_e": {"intrinsic": 1.1, "Bader": 1.47}, "centre's_intrinsic_spin_population": 2.21, "dipole_moment_D": 1.07, "highest_filled_level_eV": -5.56, "orbital_gap_eV": 4.75, "zero_point_energy_kJ_per_mol": 942.4, "entropy_at_298_K_J_per_mol_K": 603, "strongest_harmonic_infrared_bands_[cm⁻¹,km/mol]": [[2463, 81], [2486, 86], [3042, 115], [3107, 97], [3119, 108]], "atoms_Å": "V 0.000 0.000 0.000; C -0.969 4.079 1.550; C -1.152 2.591 1.272; C -2.526 2.331 0.666; C -0.052 2.030 0.378; H 0.001 4.277 2.011; H -1.012 4.647 0.615; H -1.747 4.468 2.214; H -1.113 2.072 2.239; H -2.606 2.813 -0.314; H -2.703 1.262 0.520; H -3.328 2.724 1.296; H -0.046 2.580 -0.577; H 0.939 2.213 0.828; C 0.813 -1.275 -3.129; C 0.013 -0.205 -2.402; C -0.439 0.908 -3.334; C -1.099 -0.758 -1.534; H 1.160 -2.045 -2.437; H 1.684 -0.855 -3.637; H 0.178 -1.758 -3.876; H 0.805 0.312 -1.746; H 0.405 1.380 -3.843; H -0.984 1.680 -2.789; H -1.109 0.495 -4.092; H -2.073 -0.304 -1.720; H -1.177 -1.847 -1.569; C 0.275 -0.222 3.479; C -0.083 -0.967 2.202; C -0.860 -2.245 2.482; C 1.089 -1.161 1.264; H -0.612 0.023 4.068; H 0.932 -0.845 4.090; H 0.803 0.707 3.256; H -0.868 -0.283 1.714; H -1.772 -2.047 3.050; H -1.139 -2.745 1.553; H -0.237 -2.931 3.060; H 1.228 -2.195 0.946; H 2.029 -0.753 1.638"}}, {"species": "iBu", "name": "isobutyl radical", "formula": "C4H9", "smiles": "[CH2]C(C)C", "spin": "doublet", "⟨S²⟩_in_ωB97M-V": 0.753}], "run_times": ["search over shapes, conformers and spins, with the learned potential OrbMol-v2, 3 runs (13 to 53 atoms): 25 to 816 s each on 4 vCPUs (AMD EPYC, Intel Xeon).", "PBE0-D3(BJ) relaxations and vibrations, in the DFT code (53 atoms): 1,617 s on 32 vCPUs (AMD EPYC).", "single points in four functionals, with PBE0's charges and bond orders, in the DFT code (53 atoms): 758 s on 32 vCPUs (AMD EPYC).", "PBE0-D3(BJ) relaxations and vibrations, in the DFT code (40 atoms): 2,962 s on 16 vCPUs (AMD EPYC).", "single points in four functionals, with PBE0's charges and bond orders, in the DFT code, 2 runs (40 atoms): 561 to 1,167 s each on 16 vCPUs (AMD EPYC).", "PBE0-D3(BJ) relaxations and vibrations, in the DFT code (13 atoms): 43 s on 4 vCPUs (AMD EPYC).", "single points in four functionals, with PBE0's charges and bond orders, in the DFT code (13 atoms): 35 s on 4 vCPUs (AMD EPYC).", "PBE0-D3(BJ) single points of the two unrelaxed fragments, in the DFT code (40 atoms): 48 s on 16 vCPUs (AMD EPYC)."]}